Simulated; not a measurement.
{"formula": "K2NpI4Cl2", "space_group": "C2/m", "property": "relaxed structure and formation energy", "method": {"name": "r²SCAN+rVV10", "program": "dft", "known_error": "On compounds of Pa to Cm in our tests, with or without rVV10, it missed over 50 measured formation enthalpies by 0.07 to 0.08 eV per atom and 147 volumes by 2.2% on average."}, "notes": ["A learned potential took the relaxation's first steps, and DFT finished it. No distortion of lower symmetry was looked for, except any that an order of spins or orbitals brings, so the crystal may be unstable against one.", "The values with spin–orbit coupling rest on a further run, with no atom moved and the spins started along c. All the others leave it out. With Pa to Cm we haven't tested the coupling's effect on the formation energy against measurement, and it can differ much between functionals and between programs.", "The hull is built from a list of measured and predicted phases of these elements, in the same method. Most of those were relaxed by a learned potential and then loosely by DFT, which in a few left the potential's cell as it was.", "In our tests the cohesive energies of Th to Cm missed by up to 1 eV per atom.", "The formation energy is relative to bcc K, α-Np, solid I₂ and Cl₂ molecules.", "Our list of phases has no other structure of this formula, so none was compared.", "A partly filled 5f shell has several states in r²SCAN, and a calculation can end in one that is up to 0.1 eV per atom above the lowest, with another gap and another ranking of the magnetic orders.", "The moments on neptunium are the spins alone, without the orbital moment, which opposes the spin and is usually as large or larger. The real moments on neptunium, and their order, may be quite different, or they may vanish.", "Neptunium has no stable isotope, so this crystal is radioactive.", "Its gap is called direct or indirect in the zone of the magnetic cell, which is twice as large as the crystal's primitive cell and folds its bands. r²SCAN puts the filled 5f levels of neptunium too high and the empty ones too low, so the real gap may be much wider than r²SCAN's, as it was by 1.5 to 2 eV in our tests of three dioxides.", "r²SCAN+rVV10 can choose the wrong magnetic order, or give one to a crystal that really has none."], "caution": "Some of these results are doubtful; see the notes after them.", "values": {"formation_energy_eV_per_atom": -1.69, "energy_above_hull_meV_per_atom": 37, "cohesive_energy_eV_per_atom": 3.38, "band_gap_eV": 1.39, "gap_is_direct": false, "least_direct_gap_eV": 1.48, "density_g_per_cm3": 4.32, "volume_Å3_per_atom": 38.17, "magnetic_order": "antiferromagnetic", "kind_of_order_is_decided_in_this_method": true, "net_moment_μB_per_formula_unit": 0.0, "formation_energy_with_spin_orbit_eV_per_atom": -1.681, "band_gap_with_spin_orbit_eV": 1.3, "dimensions_of_bonding": 3, "is_polar": false, "nearest_neighbours_Å": {"Np–Cl": 2.58, "Np–I": 3.0, "K–Cl": 3.18}, "neighbours": {"K": "1 Cl at 3.18 Å and 8 I at 3.76 to 4.04 Å [2 more Cl at 4.13 Å]", "Np": "2 Cl at 2.58 Å (180° apart) and 4 I at 3.00 Å [NpCl₂I₄ octahedron]", "I": "1 Np at 3.00 Å and 4 K at 3.76 to 4.04 Å", "Cl": "1 Np at 2.58 Å and 1 K at 3.18 Å"}, "lowest_mixture_of_other_formulas": [{"formula": "K2NpI6", "space_group": "P2_1/c", "share_of_atoms": 0.333, "formation_energy_eV_per_atom": -1.418, "structure_is_from": "Alexandria"}, {"formula": "NpCl3", "space_group": "P6_3/m", "share_of_atoms": 0.296, "formation_energy_eV_per_atom": -2.533, "structure_is_from": "the Materials Project"}, {"formula": "KI", "space_group": "Fm-3m", "share_of_atoms": 0.222, "formation_energy_eV_per_atom": -1.693, "structure_is_from": "the Materials Project"}, {"formula": "KI3", "space_group": "Pnma", "share_of_atoms": 0.148, "formation_energy_eV_per_atom": -0.867, "structure_is_by_analogy": true}], "energy_above_that_mixture_meV_per_atom": 37}, "structure": {"cell": {"a": 13.081, "b": 8.238, "c": 8.15, "beta": 128.54}, "sites": [["K", "4i", 0.2505, 0, 0.7854], ["Np", "2a", 0, 0, 0], ["I", "8j", 0.0423, 0.2564, 0.2974], ["Cl", "4i", 0.2448, 0, 0.1698]], "relaxed_in": "r²SCAN+rVV10", "before_relaxation": {"source": "a calculated one from the Alexandria database", "space_group": "C2/m", "cell": {"a": 13.171, "b": 8.517, "c": 8.304, "beta": 121.53}, "sites": [["K", "4i", 0.2244, 0, 0.7177], ["Np", "2a", 0, 0, 0], ["I", "8j", 0.0492, 0.2488, 0.2921], ["Cl", "4i", 0.2216, 0, 0.0982]]}}, "notes_on_the_results": {"notes": ["The crystal's relaxation moved far from the starting structure."]}, "run_times": {"relaxation_and_ground_state": ["The learned potential PET-OMat, first guess at the structure, which DFT may not use (9 atoms): 7 s on 4 vCPUs (Intel Xeon).", "r²SCAN+rVV10 single point, 7 runs (9 atoms): from 55 s (32 k-points, spin-polarised, light settings) to 1.8 min (36 k-points, spin-polarised, light settings) on 4 vCPUs (Intel Xeon), summing to 9.0 min.", "r²SCAN+rVV10 single point, 10 runs (spin-polarised, light settings): from 26 s (18 atoms, 16 k-points) to 85 s (18 atoms, 42 k-points) on 16 vCPUs, summing to 9.2 min.", "r²SCAN+rVV10 relaxation, 6 runs (spin-polarised): from 76 s (9 atoms, 3×3×3 k-mesh, 2 steps) to 9.2 min (18 atoms, 18 k-points, 7 steps) on 16 vCPUs (Intel Xeon), summing to 21 min.", "r²SCAN+rVV10 relaxation (18 atoms, 64 k-points, spin-polarised, 2 steps): 5.4 min on 32 vCPUs (Intel Xeon).", "r²SCAN+rVV10 single point with band energies, 4 runs (18 atoms, spin-polarised): from 88 s (15 k-points, bands at 10 k-points) to 5.5 min (64 k-points, bands at 23 k-points) on 16 vCPUs (Intel Xeon), summing to 12 min.", "r²SCAN+rVV10 single point with band energies (18 atoms, 64 k-points, bands at 49 k-points, spin-polarised): 3.8 min on 32 vCPUs (Intel Xeon).", "r²SCAN+rVV10+SOC single point with band energies (18 atoms, 15 k-points, bands at 10 k-points): 4.8 min on 16 vCPUs (Intel Xeon).", "Together these used 18 vCPU-hours."]}}